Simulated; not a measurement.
{"property": "capture of carriers at a defect's level", "host": "α-quartz SiO₂", "formula": "SiO2", "space_group": "P3_221", "defect": "S on a site of O next to a vacancy of Si", "symbol": "S_O–v_Si", "level": "(-1/-2)", "series": ["Capture at the levels of S_O–v_Si in α-quartz SiO₂", "Capture at the (-1/-2) level of S_O in α-quartz SiO₂, alone and with a neighbouring defect", "Capture at the (-1/-2) level of v_Si in α-quartz SiO₂, alone and with a neighbouring defect"], "method": "Every value is calculated by DFT, and not measured, in our plane-wave PAW DFT code. Each is under its method's name: the screened hybrid HSE06; DD-r²SCAN, which is r²SCAN with a share of 1/ε∞ = 0.417 of unscreened exact exchange; the middle-range hybrid HISS; or plain r²SCAN, whose gap is too narrow. The cell has 144 sites, on r²SCAN's lattice, with one mean-value k-point and smooth cutoffs centred on 510 eV (HSE06 and HISS) and 540 eV (DD-r²SCAN and r²SCAN). Each charge's start came from a search of many sites, shapes and spins in r²SCAN and HSE06, on an earlier build. HSE06 relaxed those starts. To find two states that a downhill path joins, one charge's structure is then given the other charge and relaxed. Each method relaxed both states at those spins, and followed each along the line through the minima, with closed shells kept unpolarised. Lower electronic states were searched for at both minima's structures, and not at the other points. The points take a looser SCF tolerance than the default, which moved a test's energy by under 0.2 meV. Where the carrier leaves its orbital on the defect, the difference of the two curves is extended as a straight line. Levels have Kumagai and Oba's correction (Phys. Rev. B 89, 195205), and count from that method's own band edges. The ions beyond the cell are added, as a second vibration that a point charge displaces, to the relaxation energies, Huang–Rhys factors, light, barriers and cross-sections. Cross-sections follow Alkauskas, Yan and Van de Walle (Phys. Rev. B 90, 075202), on each method's anharmonic curves. All take HSE06's electron–phonon coupling with the bands within 26 meV of the edge, uncorrected for the cell's charge, and a point charge's Sommerfeld factor at HSE06's harmonic mean mass. That analysis is by our own code. There is no spin–orbit coupling, dispersion term, vibrational entropy or narrowing of the gap by vibrations.", "lab_check": {"result": "This kind missed most of the marks that were set before it was compared with measurements. Only its levels passed. The figures are HSE06's, mostly for Si, Ge and GaN, and no gate oxide or silicon nitride was checked.", "levels": "Passed in HSE06 and DD-r²SCAN, and missed in the other two. 55 of 57 were found, and missed by 0.13 eV on average (10% of the gap), and by up to 0.67. DD-r²SCAN's missed by 0.13, HISS's by 0.18 and r²SCAN's by 0.28. Differences within a host missed by 0.14 eV, which is 90% of their mean size, though those over 0.2 eV had the right sign in 93% of pairs. The only three in oxides (Ga₂O₃ and ZnO) were all about 0.4 eV too shallow (34 to 71% of their depth). HSE06's gaps of GaN and AlN are 8% too narrow, and the other hybrids' 5 to 16% too wide. Oxides' gaps may be further off.", "relaxation_energies": "Missed. 20 were too large by 0.17 eV on average (53% of the measured mean), as an offset and not a factor, and the other hybrids' were larger still. In GaN about 0.07 eV of that comes from how the measured ones are defined. Changes within a host were good to 28%, and those over 0.1 eV had the right sign in 96% of pairs. Ten phonon energies were 37% too low, largely as they leave out the ions beyond the cell.", "light": "Missed. All 16 energies were too low, by 0.45 eV on average (17%; DD-r²SCAN's missed by 12% and HISS's by 11%) and by up to 1.3 in ZnO, though changes over 0.2 eV within a host all had the right sign. Ten widths in GaN were within 11% on average, but their order was unreliable.", "cross_sections": "Missed badly. 30 of 44 got a value. The 16 that release under three times their relaxation energy were off by a median factor of 10, and by up to 10⁵. The other 14 were off by a median factor of about 6,000, and by up to 10¹⁰ or more, nearly all too low, as were all 7 at attractive centres.", "barriers": "Missed. The cross-sections' own had a value for only 11, which missed by 0.02 eV on average, or as much as their size. Of the 16 classical barriers on the curves, 8 were under 0.1 eV, and the rest were 0.12 to 2.3 eV. So a high barrier or a small cross-section here doesn't show that the real capture is slow."}, "known_error": "A random sample, of 69 levels of 25 defects, was repeated in HSE06 in a cell about twice as large, at one k-point. In gaps over 2 eV the levels moved by 0.3% of the gap on average, the relaxation energies by 1.5% of their mean and the barriers by 5% of theirs. In narrower gaps those were 1.3%, 7% and 27%, the last mostly in a few cases. Cross-sections typically moved under twofold, but at worst by over 10⁵ (in Ge). By the later, fuller set of those repeats, about one in nine distances between the minima, and one in seven Huang–Rhys factors, moved by 10% or more. Searching 26 crossings in all coordinates changed their barriers by about 20% of their mean, and lowered 5 by over 0.1 eV. In a small cell, VASP's HSE06 repeated 172 sums of the two relaxation energies to 0.3% of their mean in the wider gaps, and to 0.5% in the narrower. In one more it ended in another electronic state, and was 55% higher. A barrier that rests on an extended curve is rough. Searching 61 defects again, with three times the random moves, found a lower state at 7 of their 183 stable charges (4%).", "definitions": "Q is the mass-weighted distance along the straight line from the higher charge's minimum (x = 0) to the lower's (x = 1). A charge's relaxation energy is its energy at the other's structure above its own minimum. Its phonon energy is from the cell's curvature along Q about that minimum, and its Huang–Rhys factor counts the phonons in its relaxation. A barrier on the curves is the least classical energy at which the two states meet, with the carrier at its band's edge. Tunnelling or a crossing off the line can make a real activation energy far lower, and a repulsive centre's field adds to it. Marcus's is (released − λ)²/4λ, for the mean relaxation energy λ, where the two are within twofold. A capture is inverted if it releases more than the final charge's relaxation energy. Light's energies are vertical ones, between the level and that band's edge. They're given where they lie in the gap and both charges keep the carrier on the defect, and don't show that it glows. A width is at half height, for a Gaussian. It takes one vibration along the line for all those in the cell, and so is narrower than they would give wherever soft and stiff ones both take part. A cross-section is for direct capture by many phonons alone, into one final structure, and is the coefficient over √(3kT/m), with the density-of-states mass. It leaves out capture through excited or hydrogen-like states, other vibrations, Auger capture and light, so a real one can be far larger. The carrier is taken to be in its band, though many oxides trap holes by themselves. A host's atom between the sites, with an empty site beside it, has sometimes just swung aside by about 1 Å, with its bonds whole. A small v is a vacancy.", "notes_with_values_in_HSE06_unless_they_name_another_method": ["Some of these results are doubtful; see the notes after them."], "band_gap_eV": {"HSE06": 7.82, "DD-r²SCAN": 10.58, "HISS": 8.97, "r²SCAN": 6.61}, "level_above_valence_band_eV": {"HSE06": 5.26, "DD-r²SCAN": 6.92, "HISS": 5.9, "r²SCAN": 4.43}, "distance_between_the_minima_u½Å": {"HSE06": 4.8, "DD-r²SCAN": 5.05, "HISS": 4.9, "r²SCAN": 4.63}, "longest_move_of_an_atom_Å": {"HSE06": 0.54, "DD-r²SCAN": 0.56, "HISS": 0.54, "r²SCAN": 0.51}, "part_of_each_relaxation_energy_from_ions_beyond_the_cell_eV": 0.33, "states": [{"charge": -1, "net_spin_μB": 1, "structure_in_HSE06": "One O lies between the sites, with 2 Si at 1.61 to 1.80 Å. One S lies 0.99 Å from a 2-fold site of O, with 1 O at 1.63 Å and 1 Si at 2.26 Å. A 2-fold site of O is empty, 1.04 Å from the O and 2.97 Å from the S. A 4-fold site of Si is empty, 1.81 Å from the O and 1.48 Å from the S. The two empty sites are 1.61 Å apart. Those two atoms are 2.74 Å apart.", "relaxation_energy_eV": {"HSE06": 1.62, "DD-r²SCAN": 1.8, "HISS": 1.76, "r²SCAN": 1.46}, "phonon_energy_meV": {"HSE06": 31, "DD-r²SCAN": 32, "HISS": 32, "r²SCAN": 29}, "Huang_Rhys_factor": {"HSE06": 44.0, "DD-r²SCAN": 48.0, "HISS": 47.0, "r²SCAN": 42.0}}, {"charge": -2, "net_spin_μB": 0, "structure_in_HSE06": "One O lies between the sites, with 2 Si at 1.60 to 1.78 Å. One S lies 0.87 Å from a 2-fold site of O, with 1 O at 1.69 Å and 1 Si at 2.13 Å. A 2-fold site of O is empty, 1.05 Å from the O and 3.19 Å from the S. A 4-fold site of Si is empty, 1.80 Å from the O and 1.81 Å from the S. The two empty sites are 1.61 Å apart. Those two atoms are 2.83 Å apart.", "relaxation_energy_eV": {"HSE06": 2.04, "DD-r²SCAN": 2.29, "HISS": 2.22, "r²SCAN": 1.9}, "phonon_energy_meV": {"HSE06": 23, "DD-r²SCAN": 23, "HISS": 23, "r²SCAN": 23}, "Huang_Rhys_factor": {"HSE06": 77.0, "DD-r²SCAN": 86.0, "HISS": 83.0, "r²SCAN": 70.0}}], "electron_capture": {"reaction": "S_O–v_Si(-1) + e⁻ → S_O–v_Si(-2)", "centre": "repulsive", "energy_released_eV": {"HSE06": 2.57, "DD-r²SCAN": 3.66, "HISS": 3.07, "r²SCAN": 2.18}, "barrier_on_the_curves_eV": {"HSE06": 0.03, "HISS": 0.08, "r²SCAN": 0.01}, "Marcus's_barrier_eV": {"HSE06": 0.07, "DD-r²SCAN": 0.32, "HISS": 0.15, "r²SCAN": 0.04}, "emitted_light_eV": {"HSE06": 0.52, "DD-r²SCAN": 1.37, "HISS": 0.86, "r²SCAN": 0.28}, "its_width_at_0_K_eV": {"DD-r²SCAN": 0.77}, "absorbed_light_that_frees_the_carrier_eV": {"HSE06": 4.18, "DD-r²SCAN": 5.45, "HISS": 4.83, "r²SCAN": 3.64}, "doubts_on_the_cross_section": "With the coupling at S_O–v_Si(-1) instead, HSE06 gives 5.1e-24 cm². A point charge overstates the repulsion of so heavy or weakly screened a carrier.", "direct_multiphonon_cross_section_at_300_K_cm²": {"HSE06": 4.3e-19, "DD-r²SCAN": 7.3e-21, "HISS": 1.3e-19, "r²SCAN": 7.6e-19}, "its_range_among_the_hybrids_in_decades": 1.8, "in_HSE06": {"coupling_eV_per_u½Å": 0.034, "coupling_taken_at": "S_O–v_Si(-2)", "Sommerfeld_factor_at_300_K": 3.5e-05, "coefficient_at_300_K_cm³_per_s": 7.1e-12, "cross_section_cm²": {"150 K": 1.6e-20, "450 K": 2e-18}, "its_activation_energy_near_300_K_eV": 0.11}}, "hole_capture": {"reaction": "S_O–v_Si(-2) + h⁺ → S_O–v_Si(-1)", "centre": "attractive", "energy_released_eV": {"HSE06": 5.26, "DD-r²SCAN": 6.92, "HISS": 5.9, "r²SCAN": 4.43}, "barrier_rests_on_an_extended_curve_in": "HISS", "barrier_on_the_curves_eV": {"HSE06": "not found, as too few points count", "DD-r²SCAN": "not found, as the level stops moving", "HISS": "over 2.5", "r²SCAN": "not found, as too few points count"}, "Marcus's_barrier_eV": {"HSE06": 1.6, "DD-r²SCAN": "over 2.5", "HISS": 1.93, "r²SCAN": 1.12}, "emitted_light_eV": {"HSE06": 3.64, "DD-r²SCAN": 5.13, "HISS": 4.14, "r²SCAN": 2.97}, "its_width_at_0_K_eV": {"HSE06": 0.56, "DD-r²SCAN": 0.57, "HISS": 0.57, "r²SCAN": 0.55}, "absorbed_light_that_frees_the_carrier_eV": {"HSE06": 7.3, "DD-r²SCAN": 9.21, "HISS": 8.12, "r²SCAN": 6.33}, "doubts_on_the_cross_section": "An attractive centre often captures much faster through its hydrogen-like states.", "direct_multiphonon_cross_section_at_300_K_cm²": {"HISS": "under 1e-24"}, "in_HSE06": {"coupling_eV_per_u½Å": 0.0087, "coupling_taken_at": "S_O–v_Si(-2)", "Sommerfeld_factor_at_300_K": 130.0}}, "agreement_between_methods": {"the_level_lies": {"in the gap's upper half": "HSE06, DD-r²SCAN, HISS and r²SCAN"}, "the_electron's_capture_is": {"inverted": "HSE06, DD-r²SCAN, HISS and r²SCAN"}, "the_hole's_capture_is": {"inverted": "HSE06, DD-r²SCAN, HISS and r²SCAN"}, "range_of_λ_among_the_hybrids_as_percent_of_its_mean": 11}, "atoms_in_HSE06": {"orbital_that_takes_the_carrier": "By Löwdin's projections at x = 0.4 and one k-point, which can make like atoms differ, it has 55% on S1 (mostly p), 27% on O3 (mostly p) and 8% on O2 (mostly p), and 0% on the half of the atoms that is furthest from the defect.", "bonds_and_near_distances_that_change_most_Å_from_-1_to_-2": ["O3–S1 2.225 → 3.177", "O3–O2 2.700 → 2.976", "Si2–S1 2.262 → 2.129", "O1–O3 2.966 → 3.093", "O6–Si2 1.835 → 1.901", "O2–S1 1.628 → 1.689", "Si3–O3 1.580 → 1.533", "O7–Si3 1.639 → 1.673", "Si3–O8 1.646 → 1.679"], "shortest_distances_between_a_vacancy's_neighbours_Å": ["O–S 1.63 → 1.69 (2.62 in the perfect crystal)", "O–S 2.23 → 3.18 (2.64 in the perfect crystal)", "O–S 2.74 → 2.83 (2.65 in the perfect crystal)", "O–O 2.80 → 2.84 (2.62 in the perfect crystal)", "O–O 2.70 → 2.98 (2.65 in the perfect crystal)", "O–O 2.97 → 3.09 (2.62 in the perfect crystal)"], "columns": "atom | place at x = 0, in Å from the defect's middle | move to x = 1, in Å | moments at x = 0 and 1, in μB | Bader charges likewise", "nearest_atoms": ["O1 | -0.80 0.86 -0.06 | 0.03 0.01 0.03 | 0.00 0.00 | -1.64 -1.65", "S1 | 0.28 -1.49 0.86 | -0.11 0.10 0.52 | 0.52 0.00 | 0.43 -0.13", "Si1 | -1.03 1.50 -1.52 | 0.05 -0.04 0.02 | 0.00 0.00 | 3.33 3.33", "O2 | 1.47 -0.39 0.98 | 0.06 -0.12 -0.09 | 0.07 0.00 | -1.43 -1.42", "O3 | 0.58 -1.43 -1.34 | -0.06 0.11 -0.44 | 0.28 0.00 | -1.38 -1.60", "Si2 | -1.58 -0.23 1.13 | 0.02 0.06 0.04 | 0.03 0.00 | 3.25 3.24", "O4 | 0.22 2.06 -2.48 | 0.06 -0.02 0.04 | 0.00 0.00 | -1.67 -1.67", "O5 | -1.57 0.74 2.43 | -0.20 0.14 -0.02 | 0.01 0.00 | -1.67 -1.68", "O6 | -2.17 -1.64 2.14 | -0.06 0.03 0.07 | 0.01 0.00 | -1.65 -1.63", "Si3 | 1.53 -2.55 -1.93 | -0.05 0.06 -0.10 | 0.02 0.00 | 3.32 3.29", "O7 | 2.49 -3.20 -0.77 | -0.10 0.07 -0.01 | 0.00 0.00 | -1.68 -1.68", "O8 | 2.54 -2.00 -3.11 | 0.12 -0.12 -0.05 | 0.01 0.00 | -1.67 -1.68"]}, "curves_in_HSE06": {"columns": "x | Q in u½Å | the cell's energy in eV above its own minimum, of S_O–v_Si(-1) | of S_O–v_Si(-2). Brackets mark a point that the curve leaves out, as one charge's electrons are changing their state there or before it, and a dash one that wasn't obtained.", "points": ["-0.91 | -4.37 | 3.748 | –", "-0.63 | -3.04 | 1.326 | (5.470)", "-0.43 | -2.05 | 0.615 | (4.286)", "-0.26 | -1.27 | 0.219 | 3.164", "0.00 | 0.00 | 0.000 | 1.711", "0.20 | 0.96 | 0.087 | 1.002", "0.40 | 1.92 | 0.298 | 0.533", "0.60 | 2.88 | 0.579 | 0.231", "0.80 | 3.84 | 0.909 | 0.058", "1.00 | 4.80 | 1.285 | 0.000", "1.31 | 6.30 | 1.985 | 0.148", "1.62 | 7.79 | 2.869 | 0.613", "1.93 | 9.27 | (3.972) | 1.408", "2.25 | 10.81 | – | 2.606"]}, "host_crystal": {"primitive_cell_Å": ["4.9192 0.0000 0.0000", "-2.4596 4.2602 0.0000", "0.0000 0.0000 5.4160"], "supercell_matrix": [[-2, 1, 0], [-2, -3, 0], [2, 1, 2]], "nearest_image_Å": 13, "means_over_directions_in_r²SCAN": {"optical_permittivity": 2.4, "static_permittivity": 4.5, "mean_longitudinal_optical_phonon_meV": 124}, "masses_of_one_band_and_valley_in_HSE06": {"electron": {"density_of_states": 0.49, "harmonic_mean": 0.49}, "hole": {"density_of_states": 4.2, "harmonic_mean": 3.0}}}, "notes_on_the_results": {"notes_with_values_in_HSE06_unless_they_name_another_method": ["S_O–v_Si(-1) is never the lowest charge (a negative U), by at least 0.18 eV: 0 and -2 are equal at 5.43 eV from the valence band's edge.", "In DD-r²SCAN the level stops moving along the line before it reaches the valence band. An excited state, which an extended curve may follow, or other motions could still take it there, so this doesn't show that holes are captured slowly.", "A level that involves a strongly relaxed state can depend on the cell. "]}, "run_times": ["HSE06 relaxation and search for lower electronic states in our DFT code, 3 runs (143 atoms): 19 to 23 s each on one H100.", "HSE06 in our DFT code: both charges' relaxations, the points of both curves, and the searches for lower electronic states (143 atoms): 139 s on one H100.", "HSE06 relaxation of the perfect supercell, and band edges in the primitive cell, in our DFT code (144 atoms): 15 s on one H200.", "HSE06 electron–phonon couplings with the band edges in our DFT code (143 atoms): 118 s on one H100.", "DD-r²SCAN in our DFT code: both charges' relaxations, the points of both curves, and the searches for lower electronic states (143 atoms): 200 s on one H100.", "DD-r²SCAN relaxation of the perfect supercell, and band edges in the primitive cell, in our DFT code (144 atoms): 14 s on one H200.", "HISS in our DFT code: both charges' relaxations, the points of both curves, and the searches for lower electronic states (143 atoms): 179 s on one H100.", "HISS relaxation of the perfect supercell, and band edges in the primitive cell, in our DFT code (144 atoms): 24 s on one H200.", "r²SCAN in our DFT code: both charges' relaxations, the points of both curves, and the searches for lower electronic states (143 atoms): 535 s on 32 vCPUs (Intel Xeon 6975P-C).", "r²SCAN relaxation of the perfect supercell, and band edges in the primitive cell, in our DFT code (144 atoms): 10 s on 32 vCPUs (AMD EPYC)."]}